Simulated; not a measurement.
{"formula": "Na4Ac3PuS8", "space_group": "R-3m", "property": "magnetic ground state among collinear orders", "method": {"name": "r²SCAN+rVV10", "program": "dft", "known_error": "On compounds of Ce, Yb and the actinides in our tests, it told rightly whether a magnet has a net moment or is an antiferromagnet in 29 of 41, and gave moments to 30 of 43 that have no magnetic order."}, "notes": ["The moments are spins alone, and a site's is that within a sphere whose radius is about 0.4 of its atom's shortest bond.", "The values with spin–orbit coupling rest on a further run, with no atom moved and the spins started along c. All the others leave it out. A small change in an actinide's spin doesn't show that the coupling matters little.", "A partly filled 5f shell has several states in r²SCAN, and a calculation can end in one that is up to 0.1 eV per atom above the lowest, with another gap and another ranking of the magnetic orders.", "The moments on plutonium are the spins alone, without the orbital moment, which opposes the spin and is usually as large or larger. The real moments on plutonium, and their order, may be quite different, or they may vanish. With five 5f electrons plutonium's real moment is about 1 μB at most, and with six it is zero, so a larger spin here doesn't mean a larger real moment.", "r²SCAN puts the filled 5f levels of plutonium too high and the empty ones too low, so the real gap may be much wider than r²SCAN's.", "With spin–orbit coupling a gap in r²SCAN+rVV10 is usually too narrow, so it needn't be nearer the real one than the gap without."], "caution": "Some of these results are doubtful; see the notes after them.", "values": {"magnetic_order": "ferromagnetic", "kind_of_order_is_decided_in_this_method": false, "net_moment_μB_per_formula_unit": 5.0, "magnetisation_T": 0.14, "site_moments_μB": {"Pu": 4.76}, "with_spin_orbit": {"sizes_of_spin_moments_μB": {"Pu": 4.59}, "net_spin_moment_μB_per_formula_unit": 4.85}, "without_it_on_the_same_k_points": {"sizes_of_spin_moments_μB": {"Pu": 4.76}, "net_spin_moment_μB_per_formula_unit": 5.0}, "list_of_orders_from_another_structure_or_filling": [{"order": "spins opposed in 1/3 of the Pu–Pu pairs at 8.23 Å", "energy_meV_per_magnetic_atom": -0.6}, {"order": "spins opposed in all of the Pu–Pu pairs at 8.23 Å", "energy_meV_per_magnetic_atom": -0.1}, {"order": "parallel spins", "energy_meV_per_magnetic_atom": 0}]}, "structure": {"cell": {"a": 8.562, "c": 19.725}, "sites": [["Na", "3a", 0, 0, 0], ["Na", "9e", 0.5, 0, 0], ["Ac", "9d", 0.5, 0, 0.5], ["Pu", "3b", 0, 0, 0.5], ["S", "6c", 0, 0, 0.2494], ["S", "18h", 0.1602, 0.8398, 0.5802]], "relaxed_in": "r²SCAN+rVV10", "starting_structure": "a calculated one from the Alexandria database"}, "ground_state": {"method": "r²SCAN+rVV10", "program": "dft", "energy_above_hull_meV_per_atom": 16}, "notes_on_the_results": {"notes": ["By their coarse meshes of k-points, the list's energies can be several meV off.", "The runs in the list of orders had another structure, spin state or filling of the orbitals than the ground state, so their energies don't measure the coupling of its spins.", "The magnetic order is undecided, since the lowest states are too close to rank with confidence. One of them has opposed spins and no net moment, and the values are for another. The spins lie 8.2 Å or more apart and hardly couple, so they would be paramagnetic at all but the lowest temperatures.", "This is the lowest state found from nine collinear starts. The list's distances and energies, per Pu, are from rougher runs with fewer k-points, on one structure close to the final one. With the two compared states relaxed and with the full k-points, the best other state lies 0.1 meV per Pu higher. In the rougher runs, an opposed order at −0.6 meV per Pu has a gap in r²SCAN+rVV10 that is 0.07 eV wider than parallel spins'.", "Parallel spins gain 236 meV per Pu on leaving the crystal's symmetry, under which the electrons share a degenerate level's orbitals equally. That comes from filling some of those orbitals rather than others, together with the distortion, and mostly from the filling if the atoms hardly move.", "Spin–orbit coupling, which the search of orders leaves out, splits an f shell's levels by itself, so the real crystal may gain nothing by distorting."]}}